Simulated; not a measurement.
{"formula": "Co2NiZn8", "space_group": "Immm", "property": "Bader charges", "method": {"name": "r²SCAN, with Bader's analysis of the density", "program": "our DFT code", "known_error": "In our tests on over 100 crystals, our DFT code's and VASP's mean charges of an element differed by 0.01 e in the median, and by about 0.3 e at most, in perchlorates, where our DFT code's match a calculation with all the electrons."}, "notes": ["Sites are numbered by element in the order of the structure's list, and are given only where an element's atoms differ by 0.05 e or more.", "A Bader charge is not an oxidation state: in a salt it's usually smaller, and in an alloy it also counts how the atoms share the space.", "Our own script averages the atoms' charges, and gives any maximum of the density on a bond between two like atoms of a non-metal or metalloid to those atoms.", "Electrons between the atoms, as in an electride, count as an atom's unless the density has a maximum there.", "The remaining notes are on the crystal's structure and ground state.", "r²SCAN puts the magnetic metals Cr, Fe and Co too low in energy beside many of their compounds, so one that has been made can seem unstable, most of all where that element is among its competing phases.", "r²SCAN can give a metal moments that are too large, or that the real one lacks, and can choose the wrong order."], "values": {"mean_charges_e": {"Co": -0.16, "Ni": -0.35, "Zn": 0.08}, "charges_of_unlike_sites_e": {"Zn1": 0.05, "Zn2": 0.17, "Zn3": 0.06}, "mean_basin_volumes_Å3": {"Co": 13.2, "Ni": 13.2, "Zn": 13.1}}, "structure": {"cell": {"a": 3.994, "b": 6.375, "c": 11.338}, "sites": [["Co", "4i", 0, 0, 0.2957], ["Ni", "2a", 0, 0, 0], ["Zn", "4h", 0, 0.1974, 0.5], ["Zn", "4j", 0.5, 0, 0.151], ["Zn", "8l", 0, 0.2898, 0.1433]], "relaxed_in": "r²SCAN", "starting_structure": "a calculated one from the Alexandria database"}, "ground_state": {"method": "r²SCAN", "program": "our DFT code", "energy_above_hull_meV_per_atom": 101, "magnetic_order": "antiferromagnetic"}, "run_times": {"this_property": ["Our DFT code, r²SCAN single point with Bader charges (22 atoms, 384 k-points, spin-polarised): 17 min on 16 vCPUs (Intel Xeon)."]}}